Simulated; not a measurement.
{"what": "Modifying a surface, as before an etch: added HF, on a rearranged form of amorphous Si₃N₄ with NH₂ and NH", "coverage": "4 HF molecules in the cell, which is 3.4 per nm²", "series": "The coverage changes, through 1, 2, 4, 6 and 8 in the cell.", "method": "Plane-wave PAW DFT in our DFT code, with a smooth cutoff centred on 570 eV, a Γ-centred 2×2 mesh, a dipole correction, and Gaussian smearing of 0.02 eV, extrapolated to zero. Slabs and gases were relaxed in r²SCAN+rVV10. RPBE, rev-vdW-DF2 and HSE06 are single points on the r²SCAN+rVV10 structures and lattice, and of those only rev-vdW-DF2 has dispersion. The cell keeps the untreated lattice, so a modified layer can be strained. Energies have no zero-point, thermal or spin–orbit terms, and none is a barrier. Each slab's energy had a search for lower electronic states, spin-polarised ones included (a lighter one in HSE06). Each gas is the lowest of a few shapes, in each functional's own lowest spin, which needn't be the measured ground state.", "starting_surface": "H₂₈N₄₆Si₃₁, over 116.4 Å². The slab was cut from a glass that learned NEP potentials quenched from the melt, and that r²SCAN+rVV10 relaxed to zero stress. Its lower part is held, and the cut bonds there are capped with H. The learned PET-MAD-S 1.6 annealed both the glass and the slab's top, and r²SCAN+rVV10 then chose among several forms. This is one patch of 1.2 nm² of one glass, whose sites differ from each other and from other patches'. Its top has tetrahedra that share an edge, which may be unusually reactive. All that, and any count in its name, describes the surface as it was first made. A further search with nothing added, on learned potentials and then in DFT, found a rearranged form, which is the start here. Its energy against the first, in eV a cell, is -2.94 in r²SCAN+rVV10, -3.68 in RPBE and -2.88 in rev-vdW-DF2. Back bonds broken: 8 Si–N. New ones: 6 Si–N. It has 4 more NH and 2 fewer NH₂. Pairs of tetrahedra that share an edge, which may be unusually reactive: 7, against 5 at first. Atoms other than H, N, O, S and halogens that lie over 1.2 Å from the first places that they best match: 5 Si (up to 2.5 Å; 2 lifted, by up to 2.4). Its top, from which heights count, lies 0.6 Å above the first form's. A real surface needn't have this form.", "search": "Basin hopping with short anneals, on the learned potentials PET-MAD-XS and PET-MAD-S (1.6), which have no spin, tried 6,677 structures, with the added atoms on the surface, in its bonds and beneath it. From the lowest, 400 more were tried on another learned potential. The lowest from a search that began on the surface as it was first made was a start and a candidate too. The lowest structures at a neighbouring coverage (after a further search) and with other added elements were also tried here, first on a learned potential. The surface's own atoms could move, but none was added or lost. A structure didn't count if a molecule had come off (but for a hydride that hydrogen bonds hold), if two like added atoms had bonded, if one lay among the held atoms, or if it stood over 6 Å above the starting top. DFT calculated 24 of them and relaxed 18, with PET-MAD-S choosing the optimiser's steps. The lowest in this cell needn't be the real surface's form, nor one that it can reach.", "known_errors": "This surface's values haven't been checked against measurements. On elemental metals, r²SCAN+rVV10 overbound 14 measured adatoms by a mean 12% of their bonds (0.41 eV), and RPBE erred by 5%. Against nine measured enthalpies of reactions among main-group gases, the bare electronic energies were off by a mean 2% (0.16 eV) in r²SCAN+rVV10, 8% in RPBE, 5% in rev-vdW-DF2 and 2% in HSE06. Against four of tungsten's fluorides, which also lack spin–orbit coupling, r²SCAN+rVV10 overbound by a mean 7% (0.9 eV). Removal energies haven't been checked against measurements, and aren't etch rates. They can jump by several eV between coverages, with how well the hole heals. Of about 1,600 whose remaining atoms another calculation also reached, a fifth were over 10% lower with the rest in its lowest known form. RPBE's removal energies can be far below the others'. In one test each on Si, TiN and HfO₂, relaxing the slabs in RPBE at its own volume raised them by 1, 5 and 19% (up to 0.65 eV), which closed under a fifth of that difference. A second search, twice as hard and from another seed, ended over 0.05 eV a cell above or below the first in 3 of 78 plain overlayers, and in 33 of 76 rebuilt layers. Those 33 differed by a median 3% of the mean reaction energy (0.04 eV), and four by over 10%. On the same structures and one k-point, VASP differed from our DFT code by a mean 0.7% in both 173 reaction energies (0.01 eV) and 100 removal energies (0.03 eV). Lower structures can still have been missed. A rebuilt layer's shift of levels depends on the structure that its search ended in, which all the methods share. In 76 such layers a second search moved it by a mean 22% (0.24 eV) in r²SCAN+rVV10, and by up to 2 eV, with a change of sign. It moved 78 plain overlayers' shifts by a mean 4%, and seven of those by 0.05 to 0.5 eV.", "lowest_structure_in_r²SCAN+rVV10": "Back bonds broken in the cell: 5 (5 of them to the starting surface's bridging OH, NHₓ or F). Added atoms that lie beneath a neighbour, other than H on N, O or a halogen: 0. Still whole: 0 of the 4 HF. New bonds among the surface's own atoms: 2 Si–N. Formed, and still on the surface: 2 NH₃.", "reaction_energies_eV (negative is downhill)": [{"reaction": "HF(g) → HF(surface, split or whole)", "mean_from_the_starting_surface": {"r²SCAN+rVV10": -1.96, "RPBE": -1.36, "rev-vdW-DF2": -1.75, "HSE06": -1.67}, "methods_on_its_sign": "they agree", "mean_from_2_to_4_in_the_cell": {"r²SCAN+rVV10": -1.55, "RPBE": -1.06, "rev-vdW-DF2": -1.42, "HSE06": -1.22}}], "taking_off_an_atom": {"about": "The energy to take one atom of the surface into the gas, alone or with ligands from within 5 Å. PET-MAD-S ranked up to 12 unlike atoms that have enough within that reach, mostly with only their own and the nearest others, and DFT relaxed what the easiest of those left behind. That had no further search, so each value is an upper bound on its reaction's energy in this cell. A lone atom was taken from a modified site. Bonds and moves are net changes, since a like atom can drop into the hole. Only these products were tried.", "from_this_surface": [{"leaves_as": "NH₃(g)", "its_unpaired_electrons_in_r²SCAN+rVV10": 0, "energy_eV": {"r²SCAN+rVV10": 0.43, "RPBE": 0.04, "rev-vdW-DF2": 0.41, "HSE06": 0.19}, "methods_on_the_sign": "they agree", "its_ligands": "It had 3 of its 3 ligands already.", "atoms_tried": 12, "largest_move_of_the_rest_Å": 0.25}]}, "the_modified_layer": {"about": "All in r²SCAN+rVV10, as means over each group. For the surface's own atoms, two numbers are the values before and after the modification. Bonds are judged by distance. A back bond joins two of the starting surface's atoms, other than H and terminal groups, and counts as broken once it's 25% longer or another atom has gone into it. ICOHP (more negative for a stronger covalent bond, and not a bond energy) and the bond order ICOBI come from our DFT code's own, still provisional projection, and compare only between bonds of the same elements. Bader's charges are left out where their basins are in doubt. Löwdin's depend on the projection, and show only trends.", "added_atoms": [{"atoms": "4 F, bonded to 1 Si", "height_over_those_Å": 1.16, "Bader_charge_e": -0.88, "Löwdin_charge_e": -0.48, "F–Si": {"length_Å": 1.593, "ICOHP_eV": -8.74, "ICOBI": 0.64}}, {"atoms": "4 H, bonded to 1 N", "height_over_those_Å": 0.27, "Bader_charge_e": 0.4, "Löwdin_charge_e": 0.32, "H–N": {"length_Å": 1.02, "ICOHP_eV": -8.98, "ICOBI": 0.86}}], "lowest_and_highest_added_atom_over_the_starting_top_Å": [-2.05, -0.45], "mean_distance_to_the_nearest_like_added_atom_Å": {"H": 2.19, "F": 2.55}, "the_surface's_atoms": [{"atoms": "2 N, bonded to 1 H of the added atoms", "rise_Å": 0.42, "Bader_charge_e": [-1.98, -1.61], "change_of_Löwdin_charge_e": 0.05, "back_bonds_an_atom": {"before": 2.0, "kept": 1.0, "broken": 1.0}, "kept_back_bonds": {"to": "Si", "length_Å": [1.758, 1.717], "ICOHP_eV": [-7.94, -8.53], "ICOBI": [0.822, 0.857]}}, {"atoms": "1 N, bonded to 2 H of the added atoms", "rise_Å": -0.08, "Bader_charge_e": [-1.98, -1.12], "change_of_Löwdin_charge_e": 0.16, "back_bonds_an_atom": {"before": 2.0, "kept": 0.0, "broken": 2.0}}, {"atoms": "2 Si, bonded to 1 F of the added atoms", "rise_Å": -0.35, "Bader_charge_e": [3.2, 3.25], "change_of_Löwdin_charge_e": 0.13, "back_bonds_an_atom": {"before": 3.5, "kept": 2.0, "broken": 1.5, "new": {"N": 0.5}}, "kept_back_bonds": {"to": "N", "length_Å": [1.743, 1.722], "ICOHP_eV": [-7.91, -8.33], "ICOBI": [0.793, 0.811]}}, {"atoms": "1 Si, bonded to 2 F of the added atoms", "rise_Å": -0.09, "Bader_charge_e": [3.21, 3.31], "change_of_Löwdin_charge_e": 0.27, "back_bonds_an_atom": {"before": 3.0, "kept": 2.0, "broken": 1.0}, "kept_back_bonds": {"to": "N", "length_Å": [1.73, 1.691], "ICOHP_eV": [-8.04, -8.88], "ICOBI": [0.773, 0.849]}}], "broken_back_bonds_in_the_cell": 5, "held_by_hydrogen_bonds_alone": {"NH₃": 2}}, "levels_eV": {"about": "The edges are the highest filled and lowest empty levels on the mesh, from the vacuum over the top face. The whole slab's are often states of its untreated back, so the upper half's take only levels with a third or more of their weight above about the starting slab's middle, and can jump by 1 eV or more as a level crosses that share. They are a thin slab's, which may be surface states, and aren't the bulk's ionisation energy or electron affinity.", "edges": {"r²SCAN+rVV10": {"before": {"whole_slab": [-4.54, -0.8], "upper_half": [-4.82, -0.8]}, "after": {"whole_slab": [-5.33, -0.93], "upper_half": [-5.63, -0.93]}}, "HSE06": {"before": {"whole_slab": [-5.15, -0.81], "upper_half": [-5.43, -0.81]}, "after": {"whole_slab": [-5.98, -0.84], "upper_half": [-6.29, -0.84]}}}, "rise_of_the_vacuum_level_over_the_held_atoms'_potential": {"r²SCAN+rVV10": 0.74, "RPBE": 0.71, "rev-vdW-DF2": 0.71, "HSE06": 0.79}}, "other_structures": {"others_that_r²SCAN+rVV10_relaxed_to_within_0.01_to_0.2_eV_a_cell": 4, "some_with_other_sites_or_bonds (which needn't be the next lowest)": [{"r²SCAN+rVV10_energy_above_this_one_eV_a_cell": 0.28, "added_atoms": "4 F bonded to 1 Si; 4 H bonded to 1 N. Broken bonds of the surface's own: 6. New ones: 2."}, {"r²SCAN+rVV10_energy_above_this_one_eV_a_cell": 2.35, "added_atoms": "4 H bonded to 1 N; 3 F bonded to 1 Si; 1 F held by hydrogen bonds alone. Broken bonds of the surface's own: 0."}]}, "structure": {"about": "Relaxed in r²SCAN+rVV10, in Cartesian Å, and without its 54 deepest atoms.", "cell": [[10.728, 0.0, 0.0], [0.593, 10.854, 0.0], [0.0, 0.0, 29.0]], "added": ["H 5.65 4.26 11.67", "F 3.02 1.99 11.21", "F 7.65 9.53 10.99", "F 4.98 0.17 10.73", "F 9.86 10.56 10.70", "H 2.02 5.88 10.48", "H 4.60 4.48 10.46", "H 6.56 6.12 10.08"], "others": ["H 0.87 8.04 11.90", "H 0.42 1.36 11.56", "N 1.30 7.72 11.03", "H 2.26 4.30 10.95", "H 7.25 7.37 10.93", "H 2.05 8.38 10.83", "H 5.24 3.02 10.73", "N 5.48 4.01 10.70", "N 0.51 1.73 10.63", "H 9.13 3.01 10.56", "H 0.60 7.86 10.31", "N 2.31 4.94 10.17", "H 7.57 3.52 10.17", "H 10.55 1.28 10.04", "N 6.94 7.06 10.02", "Si 2.08 1.56 9.98", "Si 8.62 10.05 9.84", "N 8.46 3.18 9.81", "H 5.82 8.57 9.68", "N 3.18 10.80 9.55", "Si 4.89 10.68 9.34", "H 8.69 5.16 9.09", "N 7.47 0.51 8.96", "N 9.04 8.69 8.90", "N 5.43 9.11 8.90", "H 10.29 4.09 8.89", "N 2.37 2.64 8.67", "Si 7.97 7.34 8.66", "Si 1.84 4.36 8.64", "Si 8.35 1.98 8.59", "N 8.80 5.90 8.41", "H 5.27 3.86 8.32", "Si 2.45 9.85 8.29", "N 0.78 10.07 8.20", "N 4.75 1.03 8.19", "N 10.92 4.44 8.17", "N 3.02 8.18 8.13", "N 9.86 1.69 7.91", "Si 10.34 8.89 7.74", "Si 4.72 8.02 7.72", "H 10.37 2.55 7.67", "Si 6.38 0.85 7.63", "N 11.09 7.35 7.60", "Si 3.70 2.29 7.59", "N 4.63 3.71 7.56", "Si 10.20 5.84 7.45", "N 2.43 5.48 7.40", "N 7.24 2.32 7.32", "N 5.08 6.34 7.27", "Si 2.01 7.17 7.13", "N 7.23 7.61 7.13"]}, "run_times": ["r²SCAN+rVV10 relaxation of the starting surface in our DFT code, with other functionals' single points, 2 runs (105 atoms): 274 to 1,083 s each on 16 vCPUs (AMD EPYC).", "r²SCAN+rVV10 relaxations of a gas in our DFT code, with other functionals' single points, 2 runs (2 to 4 atoms): 56 to 1,851 s each on 8 vCPUs (AMD EPYC).", "r²SCAN+rVV10 relaxations with the treatment undone, in our DFT code (105 atoms): 193 s on 16 vCPUs (AMD EPYC 9755).", "HSE06 single points in our DFT code, from r²SCAN+rVV10's states, 2 runs (105 to 113 atoms): 25 to 52 s each on one H100.", "basin hopping on the learned potentials PET-MAD-XS and PET-MAD-S (1.6), 9 runs (113 atoms): 1,741 to 4,471 s each on 16 vCPUs (AMD EPYC, Intel Xeon).", "random changes to structures, with no calculation, 2 runs: 7 to 9 s each on 4 vCPUs (AMD EPYC).", "relaxations with a learned potential, and not DFT, 10 runs (113 atoms): 1 to 18 s each on one shared H100.", "r²SCAN+rVV10 relaxations of a coverage's candidates in our DFT code, with other functionals' single points, 4 runs (113 atoms): 469 to 5,738 s each on 16 vCPUs (AMD EPYC 9755).", "r²SCAN+rVV10 relaxations of the surfaces that products leave behind, in our DFT code, with other functionals' single points (109 atoms): 757 s on 16 vCPUs (AMD EPYC 9755)."]}